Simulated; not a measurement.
{"formula": "BeO", "space_group": "P6_3mc", "property": "point defect", "of": {"defect": "O vacancy"}, "method": {"name": "DD-RSH-CAM supercell at one k-point, with the atoms relaxed from where r²SCAN left them after a search in PBEsol, and corrected for its size, with r²SCAN's changes of energy in a larger supercell of 224 atoms", "program": "VASP 6.6.1, with our DFT code for the band gap and the permittivities, and pydefect 0.10.1 for the correction", "known_error": "Seven anion vacancies' levels were 0.2 eV from measured ones on average; those tests had no larger supercell and no relaxation in the hybrid."}, "notes": ["Charges from +2 to −4 were calculated, in a supercell of 104 atoms whose images lie 9.7 Å apart. There, at one mean-value k-point, away from Γ, VASP relaxed 19 defect structures with PBEsol, and then, with r²SCAN, the best at each charge that the defect held. A relaxation stops, often at its first step in the second functional, once it is predicted to gain under 4 meV more in the first or 8 meV in the second, and that gain is counted. One that runs out of steps may have up to 50 meV left. The size correction (after Kumagai and Oba) uses a static permittivity of 6.7 to 7.5 by axis.", "The study in r²SCAN has these doubts. A charge more negative than −2 would be unusual for this defect, and isn't counted. Its last electrons may be trapped on the host's atoms beside it. Whether a charge more negative than −2 is stable isn't known, since that turns on an energy that this method can't give. The hybrid started only from its structures, so a level beside a charge of −4 isn't settled here either.", "The remaining notes are on the crystal's structure and ground state.", "The gap in r²SCAN is typically 20 to 30% too narrow, by our tests."], "caution": "Some of these results are doubtful; see the notes after them.", "structure": {"cell": {"a": 2.691, "c": 4.37}, "sites": [["Be", "2b", "1/3", "2/3", 0], ["O", "2b", "1/3", "2/3", 0.3777]], "relaxed_in": "r²SCAN", "starting_structure": "a measured one from the Crystallography Open Database"}, "values": {"host_band_gap_eV": 11.71, "stable_charges": [2, 1, 0, -2], "further_charges_may_be_stable": true, "transition_levels": [{"charges": "+2/+1", "above_valence_band_eV": 5.55, "below_conduction_band_eV": 6.16}, {"charges": "+1/0", "above_valence_band_eV": 5.72, "below_conduction_band_eV": 5.99}, {"charges": "0/-2", "above_valence_band_eV": 9.96, "below_conduction_band_eV": 1.75}], "capture_of_a_carrier": {"charge_before": 1, "captures": "electron", "zero_phonon_line_eV": 5.99, "relaxation_energy_eV": 1.85, "mean_phonon_energy_meV": 92, "huang_rhys_factor": 20.1, "classical_barrier_to_nonradiative_capture_eV": 2.31, "emission_peak_if_radiative_eV": 4.14, "emission_width_at_300_K_eV": 1.0}}, "ground_state": {"method": "r²SCAN", "program": "our DFT code", "energy_above_hull_meV_per_atom": 0, "magnetic_order": "none"}, "notes_on_the_results": {"notes": ["VASP then relaxed the perfect cell and seven of the defect's structures in DD-RSH-CAM, on the same lattice. The perfect cell's atoms hardly moved. The valence-band top is the perfect cell's highest level, moved by r²SCAN's step from its k-point to the true top, and the gap of 11.7 eV is DD-RSH-CAM's by our DFT code. DD-RSH-CAM's share of exact exchange falls from 100% at short range to 34% at long range, which is the inverse of the crystal's electronic permittivity, and is half way between at 0.3 Å.", "With r²SCAN, VASP also relaxed the states that are stable or nearly so in a larger supercell, of 224 atoms whose images lie 12.5 Å apart, and corrected them likewise. That changed their energies by −0.14 eV at +2, −0.04 eV at +1, +0.01 eV at 0, −0.02 eV at −1, −0.06 eV at −2, −0.20 eV at −3 and −0.33 eV at −4. DD-RSH-CAM wasn't run in that cell, and its energies at those charges are given the same changes. A still larger cell might move a level by up to as much again, either way.", "As the Fermi level rises through the gap, the defect's charge seems to go from +2 to +1, then 0, then −2, then −4. (+2/+1) lies 5.55 eV above the valence-band top and 6.16 eV below the conduction-band bottom. (+1/0) lies 5.72 eV above the valence-band top and 5.99 eV below the conduction-band bottom. (0/−2) lies 9.96 eV above the valence-band top and 1.75 eV below the conduction-band bottom. It takes more than one electron at once (negative U), and there the charge −1 lies 0.18 eV higher. (−2/−4) isn't settled, and came out 10.21 eV above the valence-band top and 1.50 eV below the conduction-band bottom. It takes more than one electron at once (negative U), and there the charge −3 lies 0.19 eV higher.", "Counting from the valence-band top, the study from r²SCAN's energies, in HSE06's gap of 9.6 eV, has (+2/+1) at 4.07 eV; (+1/0) at 4.24 eV; (0/−2) at 8.51 eV; (−2/−4) at 8.89 eV. That puts (+2/+1) 5.51 eV, (+1/0) 5.34 eV, (0/−2) 1.07 eV and (−2/−4) 0.69 eV below HSE06's conduction-band bottom. Not all of that study's levels are settled.", "At a charge of +2, its 4 nearest Be (at first 1.64 Å away) move about 0.45 Å outwards. At a charge of +1, with one unpaired electron and 52% of the atoms' spin on four Be, its 4 nearest Be (at first 1.64 Å away) move about 0.2 Å outwards. At a charge of 0, its 4 nearest Be (at first 1.64 Å away) move by under 0.05 Å on average. At a charge of −2, its 4 nearest Be (at first 1.64 Å away) move by up to 0.1 Å outwards and 0.6 Å inwards. At a charge of −4, its 4 nearest Be (at first 1.64 Å away) move by up to 0.7 Å inwards.", "The defect's own relaxation in DD-RSH-CAM gained 0.02 eV at +2, 0.03 eV at +1, 0.04 eV at 0, 0.03 eV at −1, 0.04 eV at −2, 0.06 eV at −3 and 0.04 eV at −4.", "At a charge of +1 the defect can capture an electron from the conduction-band bottom, which frees 5.99 eV. The atoms then move, by 1.4 amu^½ Å in mass-weighted distance, and give 1.85 eV to phonons, so the emission peaks at 4.14 eV. Of that relaxation, 0.45 eV is the correction for the cell's size, mostly for the ions' polarisation beyond it. The motion and its forces are only those within the cell. By the forces that set off that motion, the phonons' mean energy is 92 meV, and so the Huang–Rhys factor is 20. That makes the band 0.97 eV wide at half its height in the cold, and 1.00 eV at 300 K. The two states' parabolas cross 2.3 eV up, which is the classical barrier to capture without light. Any error in DD-RSH-CAM's gap passes into these energies. Stiff modes rule the phonons' mean energy, so the Huang–Rhys factor is a lower bound. This hybrid's light wasn't checked against measurement.", "The charge +1 is stable by only 0.08 eV, which is within this method's error, so it may not be stable at all. In our tests on nine oxides of Zn, Cd or main-group metals, DD-RSH-CAM's gap was always wider than the measured one, by 0.7 eV on average. So this gap may be too wide, and levels may lie nearer one edge or both than is given."]}, "run_times": {"this_property": ["Our DFT code, r²SCAN DFPT permittivity and Born charges with their ground state (4 atoms, 486 k-points, 486-point k-mesh for the density and further k-points of its own for the field's response): 7 s on 4 vCPUs (Intel Xeon Platinum 8259CL).", "Our DFT code, RPA@r²SCAN dielectric matrix at one q-point with its ground state (4 atoms, 18 k-points, 246 empty bands, 150 eV screening cutoff): 2 s on 4 vCPUs (Intel Xeon).", "Our DFT code, DD-RSH-CAM single point (4 atoms, 245 k-points): 3 s on 16 vCPUs (Intel Xeon).", "Our DFT code, r²SCAN single point (4 atoms, 486 k-points): 7 s on 4 vCPUs (Intel Xeon Platinum 8259CL).", "Our DFT code, HSE06 single point (4 atoms, 245 k-points): 2 s on 16 vCPUs (AMD EPYC).", "Our DFT code, r²SCAN single point with band energies (4 atoms, 847 k-points, bands at 4 k-points): 4 s on 4 vCPUs (AMD EPYC).", "Our DFT code, r²SCAN DFPT Γ-point phonons, permittivity and Born charges with their ground state (4 atoms, 486 k-points, 486-point k-mesh for the density and further k-points of its own for the field's response): 9 s on 4 vCPUs (AMD EPYC).", "pydefect, finite-size charge corrections, 35 runs: 1 to 4 s each on 4 vCPUs, summing to 84 s.", "Its runs, timed or not, include those on the perfect crystal, and the semilocal search for the defect's structures."]}}